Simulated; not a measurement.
{"formula": "Er(OH)2Cl", "space_group": "P2_1/m", "property": "band gap", "method": {"name": "HSE06, without phonons or spin–orbit coupling", "program": "our DFT code"}, "notes": ["Real 4f levels can lie within the gap, and absorb light below it.", "The remaining notes are on the crystal's structure and ground state.", "Er is calculated as trivalent, with its 4f electrons held in the core, so their moment and levels are left out. Its PAW file is pslibrary's, regenerated with an added f projector that was set by agreement with VASP."], "values": {"band_gap_eV": 6.25, "gap_type": "direct", "valence_top_at": "Γ", "conduction_bottom_at": "Γ", "least_direct_gap_eV": 6.25}, "structure": {"cell": {"a": 6.113, "b": 3.544, "c": 6.541, "beta": 106.14}, "sites": [["Er", "2e", 0.2162, 0.25, 0.3892], ["O", "2e", 0.0476, 0.25, 0.6609], ["O", "2e", 0.6044, 0.25, 0.4085], ["H", "2e", 0.1425, 0.25, 0.8067], ["H", "2e", 0.6247, 0.25, 0.2668], ["Cl", "2e", 0.7298, 0.25, 0.9275]], "relaxed_in": "r²SCAN+rVV10", "starting_structure": "a measured one from the Crystallography Open Database"}, "ground_state": {"method": "r²SCAN+rVV10", "program": "our DFT code", "energy_above_hull_meV_per_atom": 0, "band_gap_eV": 5.25, "magnetic_order_without_4f_moments": "none"}, "notes_on_the_results": {"on_the_method": {"known_error": "In our tests on 19 crystals other than halides to which it gave over 6 eV, HSE06 missed the measured gap, mostly an edge of absorption, by 0.65 eV on average, and was usually too narrow."}}, "run_times": {"this_property": ["Our DFT code, HSE06 single point with band energies (12 atoms, 48 k-points, bands at 2 k-points): 26 s on 16 vCPUs (AMD EPYC)."]}}